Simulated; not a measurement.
{"formula": "LaMo6Se8", "space_group": "R-3", "property": "electric field gradients and quadrupole couplings", "method": {"name": "r²SCAN", "program": "dft", "known_error": "In our tests on 74 crystals, none a known magnet or with a U, 83 quadrupole couplings lay typically 10% from the measured ones, but small ones can be far off, and in four salts with nearly degenerate d orbitals Fe's Mössbauer splittings were mostly 1.6 to 3 times too large."}, "notes": ["The gradients are for atoms at rest. Vzz is the tensor's principal value of largest size. A coupling is the size of eQVzz/h, for the isotope's tabulated quadrupole moment Q (Stone, IAEA, INDC(NDS)-0833, 2021). A site's number counts its element's sites in the structure's order.", "The gradients are those of the magnetic state, whose order, uneven filling of the orbitals or slight distortion can give a site a gradient or an asymmetry that the structure's symmetry forbids. Where it makes a site's atoms differ, the largest is given. An NQR line leaves out the hyperfine field of that order, which would split it."], "caution": "Some of these results are doubtful; see the notes after them.", "structure": {"cell": {"a": 9.575, "c": 12.071}, "sites": [["La", "3a", 0, 0, 0], ["Mo", "18f", 0.0149, 0.1671, 0.4086], ["Se", "6c", 0, 0, 0.2431], ["Se", "18f", 0.0001, 0.6285, 0.7491]], "relaxed_in": "r²SCAN", "starting_structure": "a calculated one from the Materials Project"}, "values": {"sites": {"La": {"Vzz_1e21_V_per_m2": -10.1, "asymmetry": 0.0, "Vzz_axis": "along c (towards a neighbouring Se)", "isotope": "139La", "quadrupole_coupling_size_MHz": 50.1, "highest_NQR_line_MHz": 10.7}, "Mo": {"Vzz_1e21_V_per_m2": -3.21, "asymmetry": 0.5, "isotope": "95Mo", "quadrupole_coupling_size_MHz": 1.71, "highest_NQR_line_MHz": 0.49}, "Se1": {"Vzz_1e21_V_per_m2": 3.1, "asymmetry": 0.0}, "Se2": {"Vzz_1e21_V_per_m2": -8.36, "asymmetry": 0.55}}}, "ground_state": {"method": "r²SCAN", "program": "dft", "energy_above_hull_meV_per_atom": 0, "magnetic_order": "ferromagnetic", "kind_of_order_is_decided_in_this_method": false}, "notes_on_the_results": {"notes": ["At Mo, Se1 and Se2, a coarser mesh of k-points may change the gradient by up to a quarter, or by 0.04 × 10²¹ V/m² where it is small.", "The remaining notes are on the crystal's structure and ground state.", "The magnetic order is undecided, since the lowest states are too close to rank with confidence. DFT often gives a metal weak moments that the real one lacks, so this one's may not be real.", "The ground state's Fermi level lies about 0.2 eV below a gap of about 0.9 eV, with 1 hole between them for every 15 atoms."]}, "run_times": {"this_property": ["r²SCAN single point with electric field gradients, 2 runs (15 atoms, spin-polarised): 45 s (320 k-points) and 88 s (648 k-points) on 16 vCPUs (AMD EPYC)."]}}